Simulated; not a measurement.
{"formula": "Mn4Zn2CN", "space_group": "P-3m1", "property": "electric field gradients and quadrupole couplings", "method": {"name": "r²SCAN", "program": "dft", "known_error": "In our tests on 74 crystals, none a known magnet or with a U, 83 quadrupole couplings lay typically 10% from the measured ones, but small ones can be far off, and in four salts with nearly degenerate d orbitals Fe's Mössbauer splittings were mostly 1.6 to 3 times too large."}, "notes": ["The gradients are for atoms at rest. Vzz is the tensor's principal value of largest size. A coupling is the size of eQVzz/h, for the isotope's tabulated quadrupole moment Q (Stone, IAEA, INDC(NDS)-0833, 2021). A site's number counts its element's sites in the structure's order.", "The gradients are those of the magnetic state, whose order, uneven filling of the orbitals or slight distortion can give a site a gradient or an asymmetry that the structure's symmetry forbids. Where it makes a site's atoms differ, the largest is given. An NQR line leaves out the hyperfine field of that order, which would split it.", "The remaining notes are on the crystal's structure and ground state.", "r²SCAN can give a metal moments that are too large, or that the real one lacks, and can choose the wrong order.", "r²SCAN's large moments on Mn made several metals' volumes over 5% too large in our tests."], "caution": "Some of these results are doubtful; see the notes after them.", "values": {"sites": {"Mn1": {"Vzz_1e21_V_per_m2": 1.76, "asymmetry": 0.22, "Vzz_axis": "at 86° to its shortest bond (to C)", "isotope": "55Mn", "quadrupole_coupling_size_MHz": 14.0, "highest_NQR_line_MHz": 4.17}, "Mn2": {"Vzz_1e21_V_per_m2": 1.48, "asymmetry": 0.56, "Vzz_axis": "at 71° to its shortest bond (to N)", "isotope": "55Mn", "quadrupole_coupling_size_MHz": 11.8, "highest_NQR_line_MHz": 3.36}, "Zn": {"Vzz_1e21_V_per_m2": -4.81, "asymmetry": 0.08, "isotope": "67Zn", "quadrupole_coupling_size_MHz": 14.2, "highest_NQR_line_MHz": 4.25}, "C": {"Vzz_1e21_V_per_m2": 0.57, "asymmetry": 0.2}, "N": {"Vzz_1e21_V_per_m2": 1.33, "asymmetry": 0.25, "isotope": "14N", "quadrupole_coupling_size_MHz": 0.657, "highest_NQR_line_MHz": 0.533}}}, "structure": {"cell": {"a": 2.868, "c": 13.002}, "sites": [["Mn", "2d", "1/3", "2/3", 0.0859], ["Mn", "2d", "1/3", "2/3", 0.4113], ["Zn", "2d", "1/3", "2/3", 0.7531], ["C", "1a", 0, 0, 0], ["N", "1b", 0, 0, 0.5]], "relaxed_in": "r²SCAN", "starting_structure": "a calculated one from the Open Quantum Materials Database"}, "ground_state": {"method": "r²SCAN", "program": "dft", "energy_above_hull_meV_per_atom": 44, "magnetic_order": "antiferromagnetic"}, "notes_on_the_results": {"notes": ["By Löwdin's projections, Mn1's d orbitals hold 5.75 electrons, and dxy + dx²−y² − (dxz + dyz)/2 − dz² is +0.07, with z along the axis of Vzz; Mn2's d orbitals hold 5.63 electrons, and dxy + dx²−y² − (dxz + dyz)/2 − dz² is +0.06, with z along the axis of Vzz. These counts move charge from anions to cations, so they compare only between sites with like neighbours, and to about 0.03 electron. A positive imbalance makes Vzz more positive, but uneven p orbitals, which aren't counted, often outweigh it.", "At Zn, C and N, a coarser mesh of k-points may change the gradient by up to a quarter, or by 0.04 × 10²¹ V/m² where it is small.", "The remaining notes are on the crystal's structure and ground state.", "In its magnetic order, a distortion strains the crystal by up to 3.0% and shifts atoms by up to 0.06 Å, which is averaged out in the structure that is given."]}, "run_times": {"this_property": ["r²SCAN single point with electric field gradients, 2 runs (16 atoms, spin-polarised): 38 s (440 k-points) and 65 s (968 k-points) on 16 vCPUs (AMD EPYC).", "r²SCAN single point (16 atoms, 648 k-points, spin-polarised): 56 s on 16 vCPUs (AMD EPYC).", "Together these used 42 vCPU-minutes."]}}